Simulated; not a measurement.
{"formula": "NaCuCrTe3", "space_group": "P2_1/m", "property": "orbital make-up of the electronic states", "method": {"name": "r²SCAN+rVV10, with Löwdin's projections of the states", "program": "our DFT code", "known_error": "In our tests on 61 crystals, our DFT code and VASP agreed within 0.05 eV on a centre and 1 point on a share nine times in ten, but another choice of orbitals often changes a share by 10 to 60% of itself, and typically moves a centre by 0.1 eV, or by 0.3 for an early metal's d and 0.7 for a metal's p."}, "notes": ["Our DFT code projects the states on free atoms' orbitals, made orthogonal by Löwdin's method, and our own script averages over energy, so counts and shares are approximate.", "A shell's centre is the mean energy of the middle 80% of its filled states, over all its element's atoms, and its marks are the means around their 10% and 90% points. Its count includes its share of the bonds, so a formally empty shell has one too.", "Energies are from the Fermi level, and states are counted down to −12 eV, or −17 for Cr 3d, Te 5s and Te 5p. A shell may have gaps between its marks, so its centre is a mean and needn't be a level. Weight in a distant band can pull a mark far out, and the centre too.", "Densities of states are of both spins, and are converged to about 5%, except beside narrow peaks and in dips. Those at the Fermi level are averaged over about 0.1 eV, so beside a steep edge they take in its tail.", "The rest of the states lies in shells that aren't named, such as most elements' outer s, or in no orbital, as between the atoms. Most metals' empty p shells aren't projected on, so their neighbours' counts and shares take in part of that weight.", "These states are calculated without spin–orbit coupling, which would split Te 5p.", "The remaining notes are on the crystal's structure and ground state.", "r²SCAN+rVV10 can give a metal moments that are too large, or that the real one lacks, and can choose the wrong order."], "caution": "The crystal's structure or ground state is in some doubt; see the notes after the results.", "values": {"filled_shells": {"Cu 3d": {"electrons_per_atom": 9.8, "centre_eV": -2.66, "lower_mark_eV": -3.8, "upper_mark_eV": -1.3}, "Cr 3d": {"electrons_per_atom": 4.9, "centre_eV": -2.04, "lower_mark_eV": -4.1, "upper_mark_eV": -1.0}, "Te 5s": {"electrons_per_atom": 1.8, "centre_eV": -11.11, "lower_mark_eV": -12.0, "upper_mark_eV": -8.1}, "Te 5p": {"electrons_per_atom": 4.6, "centre_eV": -2.65, "lower_mark_eV": -4.7, "upper_mark_eV": -0.7}}, "states_at_the_fermi_level_per_eV_per_atom": 0.28, "mean_states_per_eV_per_atom_in_ranges_from_the_fermi_level": {"−1.5 to 0 eV": 0.76, "−0.3 to 0 eV": 0.37, "0 to 0.3 eV": 0.26, "0 to 1.5 eV": 0.21}, "shares_at_the_fermi_level_percent": {"Te 5p": 70, "Cu 3d": 13, "Cr 3d": 11, "Te 5s": 1, "the rest": 4}, "states_at_the_fermi_level_per_eV_per_atom_of_its_element": {"Cu 3d": 0.23, "Cr 3d": 0.19, "Te 5s": 0.006, "Te 5p": 0.4}}, "structure": {"cell": {"a": 8.466, "b": 3.922, "c": 9.576, "beta": 108.86}, "sites": [["Na", "2e", 0.2072, 0.25, 0.256], ["Cu", "2e", 0.0731, 0.25, 0.588], ["Cr", "2e", 0.6753, 0.25, 0.1572], ["Te", "2e", 0.1104, 0.25, 0.8663], ["Te", "2e", 0.5546, 0.25, 0.8545], ["Te", "2e", 0.7496, 0.25, 0.4591]], "relaxed_in": "r²SCAN+rVV10", "starting_structure": "a calculated one from the Alexandria database"}, "ground_state": {"method": "r²SCAN+rVV10", "program": "our DFT code", "energy_above_hull_meV_per_atom": 24, "magnetic_order": "ferromagnetic", "kind_of_order_is_decided_in_this_method": false}, "notes_on_the_results": {"notes": ["Within 1.5 eV of the Fermi level the density of states, per eV and atom and averaged over about 0.1 eV, is highest (1.07) at −1.20 eV. Within 1.5 eV of the Fermi level it is lowest (0.047) at +0.95 eV.", "The remaining notes are on the crystal's structure and ground state.", "The magnetic order is undecided, since the lowest states are too close to rank with confidence."]}, "run_times": {"this_property": ["Our DFT code, r²SCAN+rVV10 single point with density of states (12 atoms, 180 k-points, 1,088-point k-mesh for the density of states, spin-polarised): 2.7 min on 16 vCPUs (Intel Xeon)."]}}